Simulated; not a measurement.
{"formula": "YWC2", "space_group": "Pnma", "property": "electric field gradients and quadrupole couplings", "method": {"name": "r²SCAN", "program": "dft", "known_error": "In our tests on 74 crystals, 83 quadrupole couplings of various elements lay typically 10% from the measured ones, and within 25% four times in five, though small ones can be far off."}, "notes": ["The gradients are for atoms at rest. Vzz is the tensor's principal value of largest size. A site's number counts its element's sites in the structure's order.", "Spin–orbit coupling is left out, which can move the gradients at and beside W. In our tests it moved some heavy elements' by next to nothing, and Bi's in Bi₂Se₃ by over half.", "We haven't compared a gradient at W with measurement, so the known error doesn't cover it."], "caution": "Some of these results are doubtful; see the notes after them.", "values": {"sites": {"Y": {"Vzz_1e21_V_per_m2": -1.84, "asymmetry": 0.24}, "W": {"Vzz_1e21_V_per_m2": 19.1, "asymmetry": 0.53}, "C1": {"Vzz_1e21_V_per_m2": -1.94, "asymmetry": 0.0, "Vzz_axis": "towards a neighbouring W"}, "C2": {"Vzz_1e21_V_per_m2": 0.99, "asymmetry": 0.63, "Vzz_axis": "at 67° to its shortest bond (to W)"}}}, "structure": {"cell": {"a": 5.72, "b": 3.38, "c": 10.775}, "sites": [["Y", "4c", 0.0867, 0.25, 0.1372], ["W", "4c", 0.4026, 0.25, 0.8887], ["C", "4c", 0.159, 0.25, 0.7527], ["C", "4c", 0.2204, 0.25, 0.4824]], "relaxed_in": "r²SCAN", "starting_structure": "a calculated one from the Materials Project"}, "ground_state": {"method": "r²SCAN", "program": "dft", "energy_above_hull_meV_per_atom": 6, "magnetic_order": "none"}, "notes_on_the_results": {"notes": ["By Löwdin's projections, C1's p orbital along the axis of Vzz holds 1.19 electrons, and the two across it 1.09 each on average; C2's p orbital along the axis of Vzz holds 1.08 electrons, and the two across it 1.17 each on average. These counts move charge from anions to cations, so they compare only between sites with like neighbours, and to about 0.03 electron. So small an imbalance says little about the gradient.", "At Y and W, a coarser mesh of k-points may change the gradient by up to a quarter, or by 0.04 × 10²¹ V/m² where it is small."]}, "run_times": {"this_property": ["r²SCAN single point with electric field gradients, 2 runs (16 atoms): 5 s (448 k-points) and 7 s (896 k-points) on 16 vCPUs (AMD EPYC).", "r²SCAN single point (16 atoms, 448 k-points): 6 s on 16 vCPUs (AMD EPYC).", "Together these used 4.8 vCPU-minutes."]}}